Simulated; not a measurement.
{"formula": "Hf2Co3Al", "space_group": "P6_3/mmc", "property": "relaxed structure and formation energy", "method": {"name": "r²SCAN", "program": "dft", "known_error": "On magnetic metals in our tests, it missed measured formation enthalpies by 0.08 eV per atom and volumes by 2% on average. Its competing phases and elements may have used any of our builds. Put on one zero, their energies agreed within 0.13 meV per atom in nine of ten, but about one magnetic run in fifty ended in another state."}, "notes": ["A learned potential took the relaxation's first steps, and DFT finished it. No distortion of lower symmetry was looked for, except any that an order of spins or orbitals brings, so the crystal may be unstable against one.", "The values with spin–orbit coupling rest on a further run, with no atom moved and the spins started along c. All the others leave it out.", "The hull is built from a list of measured and predicted phases of these elements, in the same method. Most of those were relaxed by a learned potential and then loosely by DFT, which in a few left the potential's cell as it was.", "In our tests the cohesive energies of 22 transition metals missed by 0.4 eV per atom on average, and a compound carries its elements' errors in proportion.", "The states at the Fermi level are averaged over about 0.1 eV.", "The formation energy is relative to hcp Hf, ferromagnetic fcc Co (lower in r²SCAN than its usual form) and fcc Al.", "Our list of phases has no other structure of this formula, so none was compared.", "r²SCAN puts the magnetic metals Cr, Fe and Co too low in energy beside many of their compounds, so one that has been made can seem unstable, most of all where that element is among its competing phases. In our tests, the formation energies of CoSb, Co₂P, Zr₂Co, HfCo₂, FeGe, FeSi and Cr₃Si lay about 0.1 to 0.2 eV per atom above measured ones, but those of Pt's alloys with Cr or Fe (CrPt₃, FePt, FePt₃ and Fe₃Pt) lay about as far below."], "caution": "Some of these results are doubtful; see the notes after them.", "structure": {"cell": {"a": 5.029, "c": 7.593}, "sites": [["Hf", "4f", "1/3", "2/3", 0.0599], ["Co", "6h", 0.8279, 0.6558, 0.25], ["Al", "2a", 0, 0, 0]], "relaxed_in": "r²SCAN", "before_relaxation": {"source": "a calculated one from the Alexandria database", "space_group": "P6_3/mmc", "cell": {"a": 5.067, "c": 7.647}, "sites": [["Hf", "4f", "1/3", "2/3", 0.0598], ["Co", "6h", 0.8278, 0.6556, 0.25], ["Al", "2a", 0, 0, 0]]}}, "values": {"formation_energy_eV_per_atom": -0.366, "energy_above_hull_meV_per_atom": 141, "cohesive_energy_eV_per_atom": 5.45, "band_gap_eV": 0.0, "states_at_fermi_level_per_eV_per_atom": 0.83, "unenhanced_sommerfeld_coefficient_mJ_per_K2_per_mol_of_atoms": 1.95, "density_g_per_cm3": 11.2, "volume_Å3_per_atom": 13.86, "magnetic_order": "antiferromagnetic", "kind_of_order_is_decided_in_this_method": false, "net_moment_μB_per_formula_unit": 0.0, "formation_energy_with_spin_orbit_eV_per_atom": -0.372, "band_gap_with_spin_orbit_eV": 0.0, "states_at_fermi_level_with_spin_orbit_per_eV_per_atom": 0.82, "dimensions_of_bonding": 3, "is_polar": false, "nearest_neighbours_Å": {"Co–Al": 2.42, "Hf–Co": 2.74}, "neighbours": {"Hf": "9 Co (3 at 2.74 and 6 at 2.90 Å), 4 Hf (1 at 2.89 and 3 at 3.04 Å) and 3 Al at 2.94 Å", "Co": "2 Al at 2.42 Å, 4 Co (2 at 2.43 and 2 at 2.60 Å) and 6 Hf (2 at 2.74 and 4 at 2.90 Å) [icosahedron]", "Al": "6 Co at 2.42 Å and 6 Hf at 2.94 Å [icosahedron]"}, "shortest_distances_of_other_pairs_Å": {"Al–Al": 3.8}, "lowest_mixture_of_other_formulas": [{"formula": "Co2HfAl", "space_group": "Fm-3m", "share_of_atoms": 0.667, "formation_energy_eV_per_atom": -0.554, "structure_is_from": "the Materials Project"}, {"formula": "HfCo", "space_group": "Pm-3m", "share_of_atoms": 0.333, "formation_energy_eV_per_atom": -0.412, "structure_is_from": "the Materials Project"}], "energy_above_that_mixture_meV_per_atom": 141}, "notes_on_the_results": {"notes": ["The magnetic order is undecided, since the lowest states are too close to rank with confidence. DFT often gives a metal weak moments that the real one lacks, so this one's may not be real."]}, "run_times": {"relaxation_and_ground_state": ["The learned potential PET-OMat, first guess at the structure, which DFT may not use (12 atoms): 7 s on 4 vCPUs (AMD EPYC).", "r²SCAN single point, 6 runs (12 atoms): from 14 s (384 k-points, light settings) to 41 s (384 k-points, spin-polarised, light settings) on 4 vCPUs (AMD EPYC), summing to 2.4 min.", "r²SCAN single point, 10 runs (spin-polarised): from 20 s (12 atoms, 384 k-points, light settings) to 2.0 min (24 atoms, 192 k-points, light settings) on 16 vCPUs (AMD EPYC), summing to 8.0 min.", "r²SCAN relaxation, 2 runs (12 atoms, 320 k-points): 7 s (5 steps) and 7 s (2 steps) on 16 vCPUs (AMD EPYC).", "r²SCAN single point with band energies (24 atoms, 350 k-points, bands at 145 k-points, spin-polarised): 1.8 min on 16 vCPUs (AMD EPYC).", "r²SCAN single point with density of states (24 atoms, 64 k-points, 512-point k-mesh for the density of states, spin-polarised): 58 s on 16 vCPUs (AMD EPYC).", "r²SCAN+SOC single point with density of states (24 atoms, 64 k-points, 512-point k-mesh for the density of states): 4.1 min on 16 vCPUs (AMD EPYC).", "Together these used 4.2 vCPU-hours."]}}